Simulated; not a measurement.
{"formula": "Ag3BrCl2", "space_group": "Cc", "property": "relaxed structure and formation energy", "method": {"name": "r²SCAN+rVV10", "program": "dft"}, "notes": ["A learned potential took the relaxation's first steps, and DFT finished it. No distortion of lower symmetry was looked for, except any that an order of spins or orbitals brings, so the crystal may be unstable against one.", "The hull is built from a list of measured and predicted phases of these elements, in the same method. Most of those were relaxed by a learned potential and then loosely by DFT, which in a few left the potential's cell as it was.", "In our tests the cohesive energies of 22 transition metals missed by 0.4 eV per atom on average, and a compound carries its elements' errors in proportion.", "A label such as Ag1 counts that element's sites, in the structure's order.", "The formation energy is relative to fcc Ag, solid Br₂ and Cl₂ molecules.", "r²SCAN+rVV10 puts Cu's and Ag's filled d levels too high, so such a compound's gap is typically 1 to 2 eV too narrow, and can close."], "caution": "Some of these results are doubtful; see the notes after them.", "values": {"formation_energy_eV_per_atom": -0.565, "energy_above_hull_meV_per_atom": 29, "cohesive_energy_eV_per_atom": 2.83, "band_gap_eV": 1.46, "gap_is_direct": false, "least_direct_gap_eV": 1.47, "density_g_per_cm3": 5.73, "volume_Å3_per_atom": 22.91, "magnetic_order": "none", "dimensions_of_bonding": 3, "is_polar": true, "nearest_neighbours_Å": {"Ag–Cl": 2.59, "Ag–Br": 2.72}, "neighbours": {"Ag1": "4 Cl at 2.59 to 2.81 Å, 1 Br at 2.78 Å and 2 Ag at 2.94 and 2.99 Å", "Ag2": "3 Cl (1 at 2.61, 1 at 2.76 and 1 at 2.78 Å), 2 Br at 2.75 and 2.80 Å and 2 Ag at 2.93 and 2.99 Å", "Ag3": "3 Cl (1 at 2.66, 1 at 2.69 and 1 at 2.79 Å), 2 Br at 2.72 and 2.86 Å and 2 Ag at 2.93 and 2.94 Å", "Br": "5 Ag at 2.72 to 2.86 Å", "Cl1": "5 Ag at 2.61 to 2.79 Å", "Cl2": "5 Ag at 2.59 to 2.81 Å"}, "lowest_mixture_of_other_formulas": [{"formula": "AgCl", "space_group": "Fm-3m", "share_of_atoms": 0.667, "formation_energy_eV_per_atom": -0.673, "structure_is_from": "the Materials Project"}, {"formula": "AgBr", "space_group": "Fm-3m", "share_of_atoms": 0.333, "formation_energy_eV_per_atom": -0.436, "structure_is_from": "the Materials Project"}], "energy_above_that_mixture_meV_per_atom": 29}, "structure": {"cell": {"a": 8.186, "b": 11.283, "c": 6.879, "beta": 120.07}, "sites": [["Ag", "4a", 0, 0.1162, 0], ["Ag", "4a", 0.1355, 0.249, 0.7309], ["Ag", "4a", 0.0187, 0.3769, 0.0118], ["Br", "4a", 0.3513, 0.0787, 0.0404], ["Cl", "4a", 0.1882, 0.2499, 0.3873], ["Cl", "4a", 0.3525, 0.4207, 0.0384]], "relaxed_in": "r²SCAN+rVV10", "before_relaxation": {"source": "a calculated one from the Alexandria database", "space_group": "Cc", "cell": {"a": 7.509, "b": 13.006, "c": 7.523, "beta": 109.65}, "sites": [["Ag", "4a", 0, 0.0824, 0], ["Ag", "4a", 0.0102, 0.2422, 0.4991], ["Ag", "4a", 0.0102, 0.4122, 0.0135], ["Br", "4a", 0.3838, 0.0867, 0.1294], ["Cl", "4a", 0.3814, 0.2526, 0.6291], ["Cl", "4a", 0.3819, 0.4179, 0.1297]]}}, "notes_on_the_results": {"notes": ["The crystal's relaxation moved far from the starting structure.", "Through its 1 Br and 4 Cl, Ag1 shares edges with 4 Ag, and corners with 12 Ag (Ag–Cl/Br–Ag 106 to 132°). Through their 2 Br and 3 Cl, Ag2 and Ag3 each share edges with 4 Ag, and corners with 12 Ag (Ag–Cl/Br–Ag 105 to 133°).", "Another structure of this formula, one from Alexandria in space group C2/c, lies 27 meV per atom below the crystal. That structure has a formation energy of −0.592 eV per atom and 21.7 Å³ per atom, and is listed with 12 atoms in its primitive cell. On its own mesh of k-points, that structure's gap is 1.3 eV in r²SCAN+rVV10.", "No moments survive from a start with parallel spins.", "The band gap is indirect, from a point near k = (0.65, 0, −0.39) to Γ. The least direct gap lies at Γ. Here k is in the reciprocal axes of the conventional cell."], "on_the_method": {"known_error": "On compounds with a large volume per atom in our tests, it missed measured formation enthalpies by 0.06 eV per atom and volumes by 1.7% on average. Its competing phases and elements may have used any of our builds. Put on one zero, their energies agreed within 0.13 meV per atom in nine of ten, but about one magnetic run in fifty ended in another state."}}, "run_times": {"relaxation_and_ground_state": ["The learned potential PET-MAD, first guess at the structure, which DFT may not use (12 atoms): 13 s on 4 vCPUs (AMD EPYC).", "r²SCAN+rVV10 single point (12 atoms, 36 k-points, spin-polarised): 24 s on 4 vCPUs (AMD EPYC).", "r²SCAN+rVV10 single point (12 atoms, 150 k-points): 9 s on 16 vCPUs (AMD EPYC).", "r²SCAN+rVV10 relaxation, 2 runs (12 atoms, 36 k-points): 8 s (2 steps) and 41 s (15 steps) on 16 vCPUs (Intel Xeon).", "r²SCAN+rVV10 single point with band energies (12 atoms, 36 k-points, bands at 84 k-points): 11 s on 16 vCPUs (AMD EPYC).", "r²SCAN+rVV10 single point with band energies (12 atoms, 36 k-points, bands at 32 k-points): 21 s on 4 vCPUs (AMD EPYC).", "Together these used 22 vCPU-minutes."]}}